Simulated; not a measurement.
{"subject": "GaAs with Cd on 1.56% of the Ga sites (3.4×10²⁰ cm⁻³)", "series": ["Dopants on 1.56% of the Ga sites of GaAs (3.4×10²⁰ cm⁻³)", "Cd on Ga in GaAs"], "host": {"name": "GaAs", "space_group": "F-43m", "conventional_vectors_ang": {"a": [5.668, 0.0, 0.0], "b": [0.0, 5.668, 0.0], "c": [0.0, 0.0, 5.668]}, "about": "Its lattice was relaxed beforehand in our DFT code, with r²SCAN.", "conduction_edge_at": "Γ", "valence_edge_at": "Γ"}, "cell": {"about": "One neutral dopant in a periodic cell with the undoped lattice, so the dopants form an ordered array, all of them substitutional, with no pairs, clusters or compensating defects. It doesn't show whether so much can be dissolved, or how much of it would be active in a real sample. In particular, one neutral dopant can't form a negative DX centre by taking another's electron.", "formula": "Ga63As64Cd", "nearest_dopants_apart_ang": 16.0, "vectors_ang": [[0.0, 11.336, 11.336], [11.336, 0.0, 11.336], [11.336, 11.336, 0.0]]}, "structure": {"method": "r²SCAN in VASP 6.6.1 (our patched build), on a k-mesh of 3×3×3, through Γ, with our own optimiser. PBEsol first relaxed 6 starts with no symmetry in a cell of 64 atoms: the dopant on its site, with its neighbours moved out or in, with a bond broken in either of two ways, and shaken. r²SCAN then relaxed the lowest few there, each with the symmetry that it nearly had, and the best once more with no symmetry and a bond stretched. The lowest, and up to three others that might be lower at this concentration, were then relaxed in this cell. A form with less symmetry is taken only if it's lower by about 0.03 eV. In r²SCAN, a dopant whose valence differs from the replaced atom's began with a moment, and unless one is given lost it, or was lower without it. A hybrid's own relaxation, which wasn't run, might trap a carrier that this leaves free.", "site": "Ga site, beside 4 As", "point_group": "-43m", "keeps_the_site's_symmetry": true, "dopant's_move_ang": 0.0, "bonds_ang": ["As 2.570", "As 2.570", "As 2.570", "As 2.570"], "the_replaced_atom's_bonds_ang": ["As 2.454", "As 2.454", "As 2.454", "As 2.454"], "atoms_near_the_dopant_ang": ["Cd 0.000 0.000 0.000", "As 1.484 -1.484 -1.484", "As -1.484 -1.484 1.484", "As 1.484 1.484 1.484", "As -1.484 1.484 -1.484", "Ga 2.845 2.845 0.021", "Ga -2.845 -2.845 0.021", "Ga 2.845 0.021 2.845", "Ga -0.021 -2.845 2.845", "Ga -2.845 0.021 -2.845", "Ga -0.021 2.845 -2.845", "Ga 0.021 2.845 2.845", "Ga -2.845 -0.021 2.845", "Ga -2.845 2.845 -0.021", "Ga 0.021 -2.845 -2.845", "Ga 2.845 -0.021 -2.845", "Ga 2.845 -2.845 -0.021"]}, "lattice_strain": {"method": "r²SCAN in VASP 6.6.1 (our patched build): the doped cell's stress, less the undoped cell's and corrected for the plane waves' cutoff and the forces left on its atoms, over the host's stiffness. This is the strain that would free the cell, to first order, averaged over the dopant's orientations. It includes the free carriers' own effect. The bands below are at the undoped lattice, and the gap's further change is the undoped host's under this strain, in r²SCAN.", "known_error": "Against measured lattices, for 17 dopants in Si, Ge, diamond, GaAs, GaSb and two oxides, the median error in the strain over the dopants' density was 0.25 Å³, or 9%, with every sign right, which passed our check. In those oxides, Nb's in SrTiO₃ was 1% too large, and Sn's in In₂O₃ 37% too small. It has no layered host.", "mean_linear_strain_percent": 0.104, "linear_strain_over_the_dopants'_density_ang3": 3.04, "gap's_further_change_eV": -0.025}, "bands": {"method": "Each method is a self-consistent run in VASP 6.6.1 (our patched build) on the structure above, with a Gaussian smearing of 0.08 eV and no spin–orbit coupling. Our own script unfolds its orbitals by projecting them on the host's Bloch states. A doped cell's band edge is where most of the weight of the host's edge state has gone, so the dopant's own states may lie in the gap beyond it. Where the dopant splits degenerate states, an edge or valley is the mean of those that fold onto one k-point of the cell. Changes are from the same cell with no dopant, and an edge's own shift is against the mean potential at the cores of the host's atoms beyond the dopant's neighbours. A share on an atom is that of the weight within all the atoms' spheres. Carriers count as free where over half of their orbital (or 35%, if that gives a whole number of them) lies on the host's few states nearest the edge, or nearly all on its nearest dozen, and the edge itself holds some. Two filled orbitals that share one such state evenly count as one. The plane waves reach 430 eV, with the PAW files As_GW, Cd_GW and Ga_d_GW. The undoped host's Fermi surface for that many carriers comes from fine k-meshes of its primitive cell, in the same method, at 0 K, and gives the rigid bands' values. The unfolded band's shift and slope at 4 pairs of k-points then give the values with the dopant, and those with the same carriers in a uniform background in its place. Those points lie away from the array's Bragg planes, on HSE06's surface for the nearest of 0.5, 1, 2 or 3 carriers in the cell. An ordered array also slows an orbital just by mixing in the host's states that it folds nearby, as a random alloy wouldn't. So the slope is divided by that which the same mixture of up to 14 of the nearest would have in the rigid bands. The Fermi level and the edges keep the array's repulsion between those states, except among nearly level ones, whose mean is taken. The optical mass is ne²/ε₀ωp², with ωp unscreened, so a measured plasma edge lies lower by about √ε∞. It has no enhancement by phonons. None of these functionals has the carriers' dynamical screening, which narrows a real doped crystal's gap, and only the hybrid has part of their exchange. The absorption edge is the lowest vertical transition that the carriers don't block, whether or not it's allowed, with no excitons or band tails. The band that holds no carriers is taken to shift as its edge does. The array folds host states near the valence edge onto each other, and the dopant's self-consistent potential mixes them. The scattering potential is the root-mean-square matrix element between those that first become nearly level, about 0.20 eV from the edge and 0.48 Å⁻¹ apart, times the cell's volume. Where a second band is nearly level at the same wavevector, the mean includes the element with it too, which may be zero by symmetry. In the Born approximation the rate of scattering between them goes as its square. It isn't a mobility, and says nothing of scattering between other states. It's left out where the dopant mixes them strongly with further levels.", "known_error": "The masses missed our check against measured plasma energies: for 10 pairs of host and dopant, HSE06's median error was 32%, and the meta-GGAs' 19 to 34%. In HSE06, Mo in In₂O₃ got no mass, and counts as a miss. P in Ge was within 1%, Sn in In₂O₃ about 10% too light, C in GaAs 45% too heavy, and Nb in SrTiO₃ 65% too light. Two labs' masses for Al in ZnO themselves differ by a factor of 1.8. The rise of the absorption edge, or of the Fermi level over the valence edge, missed our check: for 10 donors in oxides and GaN, HSE06's was always above the measured one, by a median of 0.24 eV, or 82%, and the meta-GGAs' by 0.23 to 0.29 eV. It had the right order in 39 of the 41 pairs of one lab's samples that differ by over 0.05 eV. The gap's narrowing by carriers missed our check: for Si in β-Ga₂O₃ and Zn in GaAs, HSE06 gave only about 12% of that inferred from measurements, and the meta-GGAs about 5%. In our tests on F in ZnO and Al in Si, a cutoff of 620 eV with finer grids moved the meta-GGAs' change of gap, Fermi level and mass by at most 1%. For Al in 54 atoms of Si, a finer k-mesh moved HSE06's by 3%, 1% and under 1%. The array's shape matters. For 147 dopants in two shapes of cell, scaled to one concentration, r²SCAN's change of gap differed by a median of 0.012 eV (28% of it), and for one in ten by over 0.04 eV, or more than its own size. Between two shapes of cell, for 120 donors and acceptors in r²SCAN, the dopant's effect on the Fermi level differed by a median of 0.006 eV (2% of its depth), and for one in ten by over 0.04 eV (9%). Its effect on the mass differed by under 4% of the mass for nine in ten. ", "r²SCAN, a meta-GGA": {"k_mesh": "3×3×3, through Γ", "spin": "It was run without spin.", "outcome": "Each dopant gives 1 free hole to the host's valence band, or 3.4×10²⁰ cm⁻³.", "gap_change_eV": -0.043, "conduction_edge": {"shift_eV": 0.03, "weight_kept_percent": 98, "on_the_dopant_percent": 0.2}, "valence_edge": {"shift_eV": 0.073, "weight_kept_percent": 92, "on_the_dopant_percent": 2.4, "split_between": [{"shift_eV": -0.412, "weight_percent": 7}, {"shift_eV": 0.073, "weight_percent": 92}]}, "next_valleys": [{"band": "conduction", "at": "L", "from_the_edge_when_undoped_eV": 0.41, "change_eV": 0.0}], "free_holes": {"with_the_dopant": {"fermi_level_below_the_valence_edge_eV": 0.136, "fermi_level_below_the_conduction_edge_eV": 1.018, "absorption_edge's_rise_eV": 0.212, "optical_mass_in_electron_masses": 0.409, "unscreened_plasma_energy_eV": 1.08}, "undoped_in_a_uniform_background": {"gap_change_eV": 0.003, "fermi_level_below_the_valence_edge_eV": 0.143, "absorption_edge's_rise_eV": 0.265, "optical_mass_in_electron_masses": 0.388, "unscreened_plasma_energy_eV": 1.1}, "undoped_with_rigid_bands": {"fermi_level_below_the_valence_edge_eV": 0.143, "absorption_edge's_rise_eV": 0.263, "optical_mass_in_electron_masses": 0.387, "unscreened_plasma_energy_eV": 1.11, "states_at_the_fermi_level_per_eV_cm3": 3.7e+21}, "rigid_bands'_change_with_spin_orbit_coupling": {"fermi_level's_depth_eV": 0.086, "optical_mass_percent": 25}}, "band_at_the_fermi_surface": {"slope_over_the_undoped_band's": 0.95, "at_each_pair_of_k_points": [0.95, 0.94, 0.95, 0.95], "with_only_the_seven_nearest_put_down_to_the_array": 0.94, "with_the_array's_own_slowing": 0.88, "weight_kept_percent": 87, "on_the_dopant_percent": 2.8, "mostly_in_its_shell": "p", "on_the_replaced_atom_when_undoped_percent": 0.4}, "scattering_potential_for_holes_eV_ang3": 61.0}, "TASK, a meta-GGA made for band gaps": {"k_mesh": "3×3×3, through Γ", "spin": "It was run without spin.", "outcome": "Each dopant gives 1 free hole to the host's valence band, or 3.4×10²⁰ cm⁻³.", "gap_change_eV": -0.053, "conduction_edge": {"shift_eV": 0.027, "weight_kept_percent": 97, "on_the_dopant_percent": 0.1}, "valence_edge": {"shift_eV": 0.08, "weight_kept_percent": 91, "on_the_dopant_percent": 2.5, "split_between": [{"shift_eV": -0.432, "weight_percent": 8}, {"shift_eV": 0.08, "weight_percent": 91}]}, "next_valleys": [{"band": "conduction", "at": "L", "from_the_edge_when_undoped_eV": 0.338, "change_eV": 0.001}], "free_holes": {"with_the_dopant": {"fermi_level_below_the_valence_edge_eV": 0.142, "fermi_level_below_the_conduction_edge_eV": 1.632, "absorption_edge's_rise_eV": 0.201, "optical_mass_in_electron_masses": 0.402, "unscreened_plasma_energy_eV": 1.09}, "undoped_in_a_uniform_background": {"gap_change_eV": 0.004, "fermi_level_below_the_valence_edge_eV": 0.151, "absorption_edge's_rise_eV": 0.267, "optical_mass_in_electron_masses": 0.378, "unscreened_plasma_energy_eV": 1.12}, "undoped_with_rigid_bands": {"fermi_level_below_the_valence_edge_eV": 0.151, "absorption_edge's_rise_eV": 0.263, "optical_mass_in_electron_masses": 0.377, "unscreened_plasma_energy_eV": 1.12, "states_at_the_fermi_level_per_eV_cm3": 3.5e+21}}, "band_at_the_fermi_surface": {"slope_over_the_undoped_band's": 0.94, "at_each_pair_of_k_points": [0.94, 0.94, 0.94, 0.94], "with_only_the_seven_nearest_put_down_to_the_array": 0.93, "with_the_array's_own_slowing": 0.87, "weight_kept_percent": 86, "on_the_dopant_percent": 3.0, "mostly_in_its_shell": "p", "on_the_replaced_atom_when_undoped_percent": 0.4}, "scattering_potential_for_holes_eV_ang3": 61.0}, "LAK, a meta-GGA made for gaps and bonding": {"k_mesh": "3×3×3, through Γ", "spin": "It was run without spin.", "outcome": "Each dopant gives 1 free hole to the host's valence band, or 3.4×10²⁰ cm⁻³.", "gap_change_eV": -0.056, "conduction_edge": {"shift_eV": 0.026, "weight_kept_percent": 97, "on_the_dopant_percent": 0.1}, "valence_edge": {"shift_eV": 0.082, "weight_kept_percent": 90, "on_the_dopant_percent": 2.7, "split_between": [{"shift_eV": -0.39, "weight_percent": 9}, {"shift_eV": 0.082, "weight_percent": 90}]}, "next_valleys": [{"band": "conduction", "at": "L", "from_the_edge_when_undoped_eV": 0.271, "change_eV": 0.004}], "free_holes": {"with_the_dopant": {"fermi_level_below_the_valence_edge_eV": 0.132, "fermi_level_below_the_conduction_edge_eV": 1.492, "absorption_edge's_rise_eV": 0.187, "optical_mass_in_electron_masses": 0.431, "unscreened_plasma_energy_eV": 1.05}, "undoped_in_a_uniform_background": {"gap_change_eV": 0.0, "fermi_level_below_the_valence_edge_eV": 0.141, "absorption_edge's_rise_eV": 0.252, "optical_mass_in_electron_masses": 0.403, "unscreened_plasma_energy_eV": 1.08}, "undoped_with_rigid_bands": {"fermi_level_below_the_valence_edge_eV": 0.141, "absorption_edge's_rise_eV": 0.252, "optical_mass_in_electron_masses": 0.402, "unscreened_plasma_energy_eV": 1.08, "states_at_the_fermi_level_per_eV_cm3": 3.7e+21}}, "band_at_the_fermi_surface": {"slope_over_the_undoped_band's": 0.93, "at_each_pair_of_k_points": [0.94, 0.93, 0.93, 0.93], "with_only_the_seven_nearest_put_down_to_the_array": 0.93, "with_the_array's_own_slowing": 0.85, "weight_kept_percent": 84, "on_the_dopant_percent": 3.3, "mostly_in_its_shell": "p", "on_the_replaced_atom_when_undoped_percent": 0.4}, "scattering_potential_for_holes_eV_ang3": 61.0}, "no_result": {"HSE06": "It wasn't run in this cell."}, "agreement": "The methods agree on the number of free carriers. At the undoped lattice the gap narrows in r²SCAN, TASK and LAK. Against the rigid bands', the optical mass changes by no more than 8% in r²SCAN, TASK and LAK."}, "run_times": ["PBEsol relaxation of a doped cell in VASP, 6 runs (64 atoms): 211 to 380 s each on 8 vCPUs (AMD EPYC, Intel Xeon).", "r²SCAN relaxation of a doped cell in VASP, 4 runs (64 to 128 atoms): 1,401 to 5,886 s each on 32 vCPUs (AMD EPYC).", "r²SCAN bands of the doped cell in VASP (128 atoms): 4,032 s on 32 vCPUs (AMD EPYC).", "r²SCAN bands of the undoped cell in VASP (128 atoms): 3,652 s on 32 vCPUs (AMD EPYC).", "r²SCAN bands of the undoped cell with carriers in a uniform background in VASP (128 atoms): 3,106 s on 32 vCPUs (AMD EPYC).", "TASK bands of the doped cell in VASP (128 atoms): 3,876 s on 32 vCPUs (AMD EPYC).", "TASK bands of the undoped cell in VASP (128 atoms): 3,306 s on 32 vCPUs (Intel Xeon).", "TASK bands of the undoped cell with carriers in a uniform background in VASP (128 atoms): 3,609 s on 32 vCPUs (AMD EPYC).", "LAK bands of the doped cell in VASP (128 atoms): 3,171 s on 32 vCPUs (AMD EPYC).", "LAK bands of the undoped cell in VASP (128 atoms): 3,449 s on 32 vCPUs (AMD EPYC).", "LAK bands of the undoped cell with carriers in a uniform background in VASP (128 atoms): 2,603 s on 32 vCPUs (AMD EPYC).", "r²SCAN stress of the doped cell in VASP (128 atoms): 4,004 s on 32 vCPUs (AMD EPYC).", "r²SCAN stress of the undoped cell in VASP (128 atoms): 3,345 s on 32 vCPUs (AMD EPYC)."]}